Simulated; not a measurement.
{"formula": "La2CuO4", "space_group": "I4/mmm", "property": "barrier to an ion's migration", "of": {"ion": "Cu", "charge": 2, "mechanism": "interstitial", "path": "the easiest"}, "method": {"name": "r²SCAN in a supercell, on paths from nudged elastic bands in the learned potential PET-OMat", "program": "The DFT code, with UPET 0.3.1 and ASE 3.30 for the paths", "known_error": "For insulators' own interstitials we have compared only four barriers with measurements, and plain r²SCAN was 0.2 to 0.4 eV too low for F in three fluorites, and 0.06 for Ag in AgBr; none of those tests was on a magnet."}, "notes": ["For such a defect a potential can be much farther from DFT than for a simple ion in a salt.", "The remaining notes are on the crystal's structure and ground state.", "r²SCAN can choose the wrong magnetic order, or give one to a crystal that really has none."], "caution": "Some of these results are doubtful; see the notes after them.", "structure": {"cell": {"a": 3.993, "c": 12.612}, "sites": [["La", "4e", 0, 0, 0.3517], ["Cu", "2a", 0, 0, 0], ["O", "4c", 0, 0.5, 0], ["O", "4d", 0, 0.5, 0.25]], "relaxed_in": "r²SCAN", "starting_structure": "a calculated one from the Materials Project"}, "values": {"barrier_eV": null}, "ground_state": {"method": "r²SCAN", "program": "dft", "energy_above_hull_meV_per_atom": 0, "magnetic_order": "antiferromagnetic"}, "notes_on_the_results": {"notes": ["No barrier is given, since with the charge of Cu as a simple ion, the interstitial's supercell has no gap left, so either that isn't its charge, a level of the interstitial's own is partly filled, or the supercell is too small.", "The search ran in the learned potential PET-OMat, in a supercell of 112 atoms that repeats every 11.3 Å, with the crystal's lattice held. The interstitial is made by adding Cu²⁺, against a uniform background charge. The crystal's gap is too narrow to tell whether the interstitial keeps that charge, or passes some of it to the bands.", "As the potential relaxes it in this supercell, without DFT, the interstitial is at (0.00, 0.00, 0.20), with 4 O at 1.98 Å and 1 La at 2.51 Å.", "Energies are counted from the interstitial's lowest form, and the potential's values, in the same supercell, are in brackets. Those, and the lengths of the hops, come from structures that the potential relaxed and DFT didn't. The hop calculated in r²SCAN is one of 3.99 Å along a, with its saddle at 2.05 eV (1.15).", "The potential's own energies, on structures that it relaxed and DFT didn't, give 1.15 eV in this supercell. Taken as they stand, DFT's give a path in the ab plane at 2.05 eV. That figure fails a check, so it may be far off, and doesn't count as a value.", "In the supercell the potential has 1.15 eV for the saddle that limits its own easiest path, and on the same structures, with no atom moved, a second potential, MACE-MPA-0, has 1.35 eV.", "The remaining notes are on the crystal's structure and ground state.", "Without a U, the gap in r²SCAN of a compound with moments on an open d shell can be several times too narrow."]}, "run_times": {"this_property": ["The learned potential PET-OMat, relaxations and nudged elastic bands for an interstitial's hops (113 atoms, at least 3 paths, minima and saddles relaxed again with 225 atoms): 24 min on 16 vCPUs (AMD EPYC).", "The learned potential PET-OMat, finite-difference Hessian to precondition DFT's steps, 2 runs (113 atoms): 1.7 to 1.9 min each on 4 vCPUs (AMD EPYC).", "r²SCAN single point, 5 runs (113 atoms, 4 k-points, spin-polarised, charged cell): 45 to 84 s each on 16 vCPUs (AMD EPYC), summing to 6.1 min.", "Together these used 8.4 vCPU-hours."]}}